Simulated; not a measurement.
{"formula": "CaGd2O4", "space_group": "Fd-3m", "property": "infrared spectrum", "method": {"name": "r²SCAN, from the harmonic vibrations at Γ and the Born charges, with those charges from Berry phases, and with the electronic permittivity in HSE06", "program": "dft", "known_error": "In our tests of r²SCAN on 200 measured infrared and Raman lines of 41 crystals, half of the frequencies were within 1.6% and nine in ten within 7%, soft ones worst, but no intensity was compared with a measurement; none of those tests was on a magnet."}, "notes": ["In our tests HSE06's electronic permittivity was 5% below the measured one in MnO, and 7 to 25% below PBEsol+U's in four oxides.", "By symmetry, the optical modes are A1g + Eg + 3T2g, seen in Raman spectra alone; 4T1u, seen in infrared spectra alone; and 2A2u + 2Eu + T1g + 2T2u, seen in neither.", "Only a few kinds of bond are examined in naming a mode's motion, so it may also stretch others.", "The magnetic order has less symmetry than the atoms, and the modes are averaged over its domains, so any splitting that it causes is left out.", "The lines are at their harmonic, transverse frequencies. Stability away from Γ wasn't calculated. Intensities are areas, averaged over directions and for a mole of the formula as it's written. A relative one has the largest as 100, and is null where symmetry forbids the line. Only the main shares of the kinetic energy are given.", "The remaining notes are on the crystal's structure and ground state.", "The gap in r²SCAN is typically 20 to 30% too narrow, by our tests.", "r²SCAN can choose the wrong magnetic order, or give one to a crystal that really has none."], "structure": {"origin_choice": 2, "cell": {"a": 9.734}, "sites": [["Ca", "8a", 0.125, 0.125, 0.125], ["Gd", "16d", 0.5, 0.5, 0.5], ["O", "32e", 0.262, 0.262, 0.262]], "relaxed_in": "r²SCAN", "starting_structure": "a calculated one from the Materials Project"}, "values": {"infrared_active_lines": 4, "strongest_line_cm-1": 249, "its_intensity_km_per_mol": 3553, "total_intensity_km_per_mol": 5382, "highest_polar_longitudinal_frequency_cm-1": 563, "lines": [{"frequency_cm-1": 63, "symmetry": "T2u", "relative_intensity": null, "raman_active": false, "kinetic_energy": "Gd 96%"}, {"frequency_cm-1": 137, "symmetry": "Eu", "relative_intensity": null, "raman_active": false, "kinetic_energy": "Gd 100%"}, {"frequency_cm-1": 145, "symmetry": "T1u", "relative_intensity": 0, "raman_active": false, "kinetic_energy": "Gd 68%, Ca 26%"}, {"frequency_cm-1": 206, "symmetry": "T2g", "relative_intensity": null, "raman_active": true, "kinetic_energy": "Ca 90%"}, {"frequency_cm-1": 240, "symmetry": "T1u", "relative_intensity": 12, "raman_active": false, "kinetic_energy": "Ca 61%, Gd 38%"}, {"frequency_cm-1": 249, "symmetry": "T1u", "relative_intensity": 100, "raman_active": false, "kinetic_energy": "O 88%", "motion": "stretches Gd–O"}, {"frequency_cm-1": 256, "symmetry": "A2u", "relative_intensity": null, "raman_active": false, "kinetic_energy": "Gd 100%"}, {"frequency_cm-1": 282, "symmetry": "T2u", "relative_intensity": null, "raman_active": false, "kinetic_energy": "O 96%", "motion": "stretches Gd–O"}, {"frequency_cm-1": 330, "symmetry": "T1g", "relative_intensity": null, "raman_active": false, "kinetic_energy": "O 100%", "motion": "stretches Gd–O"}, {"frequency_cm-1": 339, "symmetry": "Eg", "relative_intensity": null, "raman_active": true, "kinetic_energy": "O 100%", "motion": "stretches Gd–O"}, {"frequency_cm-1": 369, "symmetry": "Eu", "relative_intensity": null, "raman_active": false, "kinetic_energy": "O 100%", "motion": "stretches Gd–O"}, {"frequency_cm-1": 373, "symmetry": "T1u", "relative_intensity": 39, "raman_active": false, "kinetic_energy": "O 90%", "motion": "stretches Gd–O and Ca–O"}, {"frequency_cm-1": 384, "symmetry": "T2g", "relative_intensity": null, "raman_active": true, "kinetic_energy": "O 90%", "motion": "stretches Ca–O and Gd–O"}, {"frequency_cm-1": 462, "symmetry": "A2u", "relative_intensity": null, "raman_active": false, "kinetic_energy": "O 100%", "motion": "stretches Gd–O and Ca–O"}, {"frequency_cm-1": 501, "symmetry": "T2g", "relative_intensity": null, "raman_active": true, "kinetic_energy": "O 100%", "motion": "stretches Gd–O"}, {"frequency_cm-1": 542, "symmetry": "A1g", "relative_intensity": null, "raman_active": true, "kinetic_energy": "O 100%"}]}, "ground_state": {"method": "r²SCAN", "program": "dft", "energy_above_hull_meV_per_atom": 78, "magnetic_order": "antiferromagnetic"}, "notes_on_the_results": {"notes": ["The Born charges, as means over directions and each element's atoms, are 2.47 for Ca, 3.68 for Gd and −2.45 for O. A line's dipole needn't follow from the mean Born charges, since their principal values run from 3.06 to 4.90 for Gd. A flat surface's strongest phonon polariton, at which the permittivity is −1, lies at 517 cm⁻¹."]}, "run_times": {"this_property": ["r²SCAN finite-difference Γ-point phonons with their ground state (14 atoms, 4×4×4 k-mesh, spin-polarised): 11 min on 4 vCPUs (Intel Xeon 6975P-C).", "r²SCAN single point with Berry-phase polarisation, 9 runs (14 atoms, 4×4×4 k-mesh, spin-polarised): 17 to 84 s each on 4 vCPUs, summing to 6.0 min.", "HSE06 single point (14 atoms, 16 k-points, spin-polarised): 18 s on 16 vCPUs (AMD EPYC).", "HSE06 DFPT permittivity and Born charges with their ground state (14 atoms, 16 k-points, further k-points of its own for the field's response, spin-polarised): 3.5 min on 16 vCPUs (AMD EPYC).", "Together these used 2.2 vCPU-hours."]}}